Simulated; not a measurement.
{"formula": "K3Co(CN)6", "space_group": "P2_1/c", "property": "large polarons", "method": {"name": "r²SCAN, by Fröhlich's model and Feynman's solution of it, from the band masses, the Born charges and the vibrations at Γ", "program": "dft", "known_error": "In our tests on six simple semiconductors and halides, the electrons' coupling lay within 20% of the value that follows from measurements in five (listed by Devreese, arXiv:cond-mat/0004497) and was half of it in CuCl (whose measured phonon we took from memory), and holes, edges of d or f bands and compounds of Pb, Bi or Po weren't tested."}, "notes": ["Masses are in electron masses, at the polar phonons' energy from each band edge, and α is the Fröhlich coupling. The model leaves out short-range forces, which can trap a carrier whatever its α.", "Here k is in the reciprocal vectors of the cell that is given.", "The remaining notes are on the crystal's structure and ground state.", "The gap in r²SCAN is typically 20 to 30% too narrow, by our tests.", "r²SCAN puts the magnetic metals Cr, Fe and Co too low in energy beside many of their compounds, so this crystal's energy above the hull may be too high."], "caution": "Some of these results are doubtful; see the notes after them.", "structure": {"cell": {"a": 7.006, "b": 10.321, "c": 8.328, "beta": 107.45}, "sites": [["K", "2a", 0, 0, 0], ["K", "4e", 0.4988, 0.2292, 0.875], ["Co", "2c", 0, 0, 0.5], ["C", "4e", 0.1196, 0.1637, 0.5272], ["C", "4e", 0.1812, 0.5554, 0.8876], ["C", "4e", 0.1825, 0.5507, 0.2053], ["N", "4e", 0.1999, 0.2362, 0.0471], ["N", "4e", 0.2922, 0.5896, 0.8166], ["N", "4e", 0.2947, 0.5807, 0.3337]], "relaxed_in": "r²SCAN", "starting_structure": "a calculated one from the Materials Project"}, "values": {"electron_frohlich_coupling": null, "electron_polaron_binding_meV": null, "electron_polaron_mass_m_e": null, "hole_frohlich_coupling": null, "hole_polaron_binding_meV": null, "hole_polaron_mass_m_e": null, "mean_longitudinal_polar_phonon_meV": 19}, "ground_state": {"method": "r²SCAN", "program": "dft", "energy_above_hull_meV_per_atom": 49, "magnetic_order": "none"}, "notes_on_the_results": {"notes": ["ε∞ is 2.43 and ε₀ is 5.45, and 1/ε∞ − 1/ε₀, as a mean over directions, is 0.224. The longitudinal polar modes that screen most lie between 7 and 27 meV. One mean stands for them only roughly.", "Electrons, at a point near k = (0.3, 0, −0.3): the conductivity mass is 4.0, and α uses ⟨√m⟩² = 15. Summed over the polar modes, α is 24.38, and with a mean phonon of 19 meV the length √(ħ/2mω) is 3.7 Å. The polaron is bound by 1230 meV, and its mass is 4100. With the band's anisotropy, the coupling is taken to add to the polaron's mass as α = 15.86 would in a round band. By direction and band, the masses run from about 6.9 to 47 or more, so one mass stands for them only roughly. The polaron's binding and mass are unsure, since so strongly coupled a carrier may well trap itself and hop, which a large polaron's model doesn't describe. None of these numbers for the electrons counts as a value, since in some directions their band turns back short of the energy at which its mass is fitted, which can make the conductivity mass several times too light, and since in r²SCAN another valley at the zone-boundary point k = (0.5, 0.5, −0.5), or a flat stretch of the band, lies within 0.05 eV of their edge, and the model leaves that out.", "Holes, at Γ: the conductivity mass is 6.2, and α uses ⟨√m⟩² = 7.9. Summed over the polar modes, α is 17.15, and with a mean phonon of 19 meV the length √(ħ/2mω) is 5.0 Å. The polaron is bound by 652 meV, and its mass is 40000. With the band's anisotropy, the coupling is taken to add to the polaron's mass as α = 24.42 would in a round band. By direction and band, the masses run from about 3.3 to 53 or more, so one mass stands for them only roughly. The polaron's binding and mass are unsure, since so strongly coupled a carrier may well trap itself and hop, which a large polaron's model doesn't describe. None of these numbers for the holes counts as a value, since in r²SCAN another valley at a point near k = (0.47, 0, 0.01), or a flat stretch of the band, lies within 0.05 eV of their edge, and the model leaves that out."]}, "run_times": {"this_property": ["r²SCAN DFPT Γ-point phonons, permittivity and Born charges with their ground state (32 atoms, 20 k-points, further k-points of its own for the field's response): 78 s on 16 vCPUs (AMD EPYC).", "r²SCAN single point with band energies, 7 runs (32 atoms, 20 k-points): from 8 s (bands at 5 k-points) to 37 s (bands at 105 k-points) on 16 vCPUs, summing to 1.9 min.", "Together these used 51 vCPU-minutes."]}}